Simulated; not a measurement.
{"formula": "Rh5Zn4Sn", "space_group": "P4/mmm", "property": "optical response and colour of a metal", "method": {"name": "r²SCAN", "program": "dft", "known_error": "In our tests on 21 metals, its reflectance near 633 nm missed the measured one by 4 percentage points in the median, but by 19 to 28 in copper, TiN and AuAl₂, and in an earlier test by 38 in VN."}, "notes": ["The spectrum is that of independent particles, without local fields or spin–orbit coupling. The free electrons' damping isn't calculated, but taken as 0.1 eV. The transitions between bands are smeared by 0.1 eV, and their lifetimes, which would smooth peaks and dips, are left out.", "A reflectance is a flat surface's at normal incidence, and the colour is that of its mirror reflection in daylight. They and ε are means over polarisations. The film is free-standing and has that mean ε, and the sunlight is AM1.5G. The sphere is far smaller than the wavelength, and a value for a range is a mean over photon energy.", "The lowest plasmon is taken as the first energy at which ε₁ rises through zero with an ε₂ under 2, or under 5 if that zero is sharp. The strongest peak of energy loss can lie far higher. Over 8 eV ε₁ often grazes zero, so the plasmon can be many eV wide, and another zero could have counted. Its energy hasn't been tested against measurement."], "structure": {"cell": {"a": 3.059, "c": 14.926}, "sites": [["Rh", "1a", 0, 0, 0], ["Rh", "2g", 0, 0, 0.1945], ["Rh", "2g", 0, 0, 0.3937], ["Zn", "2h", 0.5, 0.5, 0.0966], ["Zn", "2h", 0.5, 0.5, 0.2877], ["Sn", "1d", 0.5, 0.5, 0.5]], "relaxed_in": "r²SCAN", "starting_structure": "a calculated one from the Alexandria database"}, "values": {"unscreened_plasma_energy_of_free_electrons_eV": 5.23, "least_unscreened_plasma_energy_over_polarisations_eV": 4.24, "polarisation_of_plasmon_and_onset": "across c", "lowest_plasmon_eV": 18.61, "interband_onset_eV": null, "reflectance_percent": {"450 nm": 51, "550 nm": 54, "633 nm": 54, "650 nm": 54}, "permittivity_at_633_nm": {"ε1": -1.9, "ε2": 17}, "interband_ε2": {"0.5 eV": 49, "0.75 eV": 32, "1 eV": 19, "1.25 eV": 18, "1.5 eV": 19, "2 eV": 17, "3 eV": 11, "5 eV": 5.3}, "plasmonic_quality_−ε1/ε2_at_633_nm": 0.11, "colour_CIELAB": {"L*": 78, "a*": 0, "b*": 3, "C*": 3}, "sunlight_absorbed_by_an_opaque_piece_percent": 40, "daylight_through_a_10_nm_film_percent": 27, "width_of_hyperbolic_range_eV": 0.0, "absorption_of_a_small_sphere_in_water_um2_per_um3": {"400 to 700 nm": 19, "700 to 1350 nm": 6.7}, "mean_interband_ε2_from_800_to_2500_nm": 26}, "ground_state": {"method": "r²SCAN", "program": "dft", "energy_above_hull_meV_per_atom": 57, "magnetic_order": "none"}, "notes_on_the_results": {"notes": ["The free electrons' plasma energy is 5.23 eV (5.7 across c and 4.2 along c). The plasmon is given for light polarised across c, where the crystal conducts best. That polarisation's ε₁ first rises through zero at 4.06 eV, but with an ε₂ of 5.9 that is too damped to count as a plasmon. The lowest zero that is sharp, or has little loss, is the plasmon at 18.61 eV.", "Up to 8 eV, the mean ε₂ of the transitions between bands has a local peak of 7.7 at 6.5 eV. For light polarised across c, the ε₂ of the transitions between bands is already over 1 at 0.3 eV, the lowest energy that is looked at, so no onset is given. A clear window, in which it stays under 1 just above the plasmon, is looked for only where the plasmon lies under 5 eV.", "At 633 nm, depending on the polarisation, it reflects 52% across c and 57% along c, a contrast of 5 points.", "Between 0.5 and 5 eV, a small sphere of it in water absorbs with its most prominent peak at 3.92 eV, where its cross-section for each volume is 55 μm² per μm³ and ε is −0.48 + 6.0i for the polarisation that absorbs most. The sphere's plasmon needs ε₁ near −3.5 and a small ε₂.", "From 6.63 eV to 7.12 eV, ε₁ is negative for one polarisation and positive for another, and that is the widest of several such stretches. But to count as hyperbolic it has to be larger in size than ε₂ in both, and no such range is 0.05 eV wide. Within that stretch it comes nearest at 6.71 eV, where ε is 0.52 + 7.7i across c and −0.51 + 7.0i along c."]}, "run_times": {"this_property": ["r²SCAN single point with independent-particle optics (10 atoms, 392 k-points, 144 bands, k·p interpolation between the k-points): 1.7 min on 4 vCPUs (AMD EPYC)."]}}